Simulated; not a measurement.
{"formula": "TlTaS3", "space_group": "Pnma", "property": "point defect", "of": {"defect": "Ti on Ta's site"}, "method": {"name": "HSE06 supercell at one k-point, with the atoms held where r²SCAN left them after a search in PBEsol, and corrected for its size", "program": "VASP 6.6.1, with our DFT code for the band gap and the permittivities, and pydefect 0.10.1 for the correction"}, "notes": ["Where Ti has a partly filled d or f shell, its levels are less sure, since its structures and spins come from semilocal functionals, and a hybrid too can misplace such a shell.", "This Ti has no valence electron left to give once the defect's charge is −1, so at +1 the further holes are on the host's atoms. Only the nearest neighbours are listed, so longer bonds may be left out."], "caution": "Some of these results are doubtful; see the notes after them.", "structure": {"cell": {"a": 9.34, "b": 3.519, "c": 14.456}, "sites": [["Tl", "4c", 0.0253, 0.25, 0.1726], ["Ta", "4c", 0.3389, 0.25, 0.9305], ["S", "4c", 0.2461, 0.25, 0.7875], ["S", "4c", 0.3082, 0.25, 0.5], ["S", "4c", 0.479, 0.25, 0.0982]], "relaxed_in": "r²SCAN", "starting_structure": "a measured one from the Crystallography Open Database"}, "values": {"host_band_gap_eV": 1.09}, "ground_state": {"method": "r²SCAN", "program": "our DFT code", "energy_above_hull_meV_per_atom": 0, "magnetic_order": "none"}, "notes_on_the_results": {"notes": ["Charges from +1 to −1 were calculated, in a supercell of 60 atoms whose images lie 10.0 Å apart. There, at one mean-value k-point, away from Γ, VASP relaxed ten defect structures with PBEsol, and then, with r²SCAN, the best at each charge that the defect held. A relaxation stops, often at its first step in the second functional, once it is predicted to gain under 4 meV more in the first or 8 meV in the second, and that gain is counted. One that runs out of steps may have up to 50 meV left. The size correction (after Kumagai and Oba) uses a static permittivity of 20 to over 200 by axis.", "VASP then ran HSE06 on three of the defect's structures and on the perfect cell, with the atoms held. Those are the states that were stable in r²SCAN or might become so, with any other spin that lay lowest in PBEsol but that neither of the two could hold, and the hybrid hasn't tested any other charge. The valence-band top is the perfect cell's highest level, moved by r²SCAN's step from its k-point to the true top, and the gap of 1.1 eV is HSE06's by our DFT code. These values leave out spin–orbit coupling, which hardly changes the ground state's gap.", "As the Fermi level rises through the gap, the defect's charge seems to go from +1 to −1. (+1/−1) isn't settled: at a charge of 0, its electron might trap itself in so polar a crystal, and no distortion that would trap it was calculated. Whatever that state's energy, the charges +1 and −1 cross 0.63 eV above the valence-band top and 0.47 eV below the conduction-band bottom, so the donor level is at least that deep. The charge of −1 may not be stable at all, since the state at a charge of 0 may lie lower.", "Counting from the valence-band top, the study from r²SCAN's energies, in the same gap, has (+1/−1) at 0.44 eV.", "At a charge of −1, it has 5 S at 2.21 to 2.48 Å, where Ta had 5 S at 2.24 to 2.48 Å. At a charge of +1, it has 6 S at 2.30 to 2.50 Å, where Ta had 5 S at 2.24 to 2.48 Å, and lies 0.6 Å off the site, and one S atom has moved 1.0 Å off its site, and two S have formed a bond of 2.08 Å.", "These further numbers aren't settled. By HSE06's own states, at +1, 0 and −1, (+1/0) lies 0.01 eV inside the conduction band.", "The remaining notes are on the crystal's structure and ground state.", "Without spin–orbit coupling, a narrow gap in r²SCAN of a compound of Sb, Te, Hg or Tl can be too wide as well as too narrow."], "on_the_method": {"known_error": "Only two deep acceptors' levels were checked, which were 0.06 and 0.13 eV deeper than measured."}}, "run_times": {"this_property": ["Our DFT code, r²SCAN single point (20 atoms, 20 k-points): 9 s on 4 vCPUs (AMD EPYC).", "Our DFT code, r²SCAN single point (20 atoms, 84 k-points): 19 s on 4 vCPUs (AMD EPYC).", "Our DFT code, HSE06 single point with band energies (20 atoms, 32 k-points, bands at 3 k-points): 2.1 min on 32 vCPUs (AMD EPYC).", "Our DFT code, HSE06 single point (20 atoms, 32 k-points): 93 s on 32 vCPUs (AMD EPYC).", "Our DFT code, r²SCAN single point with band energies (20 atoms, 48 k-points, bands at 4 k-points): 17 s on 4 vCPUs (AMD EPYC).", "Our DFT code, r²SCAN DFPT Γ-point phonons, permittivity and Born charges with their ground state (20 atoms, 84 k-points, 384-point k-mesh for the density and further k-points of its own for the field's response): 4.6 min on 16 vCPUs (AMD EPYC).", "Our DFT code, r²SCAN DFPT Γ-point phonons with their ground state (20 atoms, 330 k-points): 4.2 min on 16 vCPUs (AMD EPYC).", "pydefect, finite-size charge corrections, 17 runs: 2 to 4 s each on 4 vCPUs, summing to 57 s.", "Its runs, timed or not, include those on the perfect crystal, and the semilocal search for the defect's structures."]}}